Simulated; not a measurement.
{"formula": "Ag2Au2Zn5", "space_group": "C2/m", "property": "relaxed structure and formation energy", "method": {"name": "r²SCAN", "program": "dft", "known_error": "On alloys and other crystals with few anions or none in our tests, it missed measured formation enthalpies by 0.05 eV per atom and volumes by 1.5% on average. Its competing phases and elements may have used any of our builds. Put on one zero, their energies agreed within 0.13 meV per atom in nine of ten, but about one magnetic run in fifty ended in another state."}, "notes": ["A learned potential took the relaxation's first steps, and DFT finished it. No distortion of lower symmetry was looked for, except any that an order of spins or orbitals brings, so the crystal may be unstable against one.", "The values with spin–orbit coupling rest on a further run, with no atom moved. All the others leave it out.", "The hull is built from a list of measured and predicted phases of these elements, in the same method. Most of those were relaxed by a learned potential and then loosely by DFT, which in a few left the potential's cell as it was.", "In our tests the cohesive energies of 22 transition metals missed by 0.4 eV per atom on average, and a compound carries its elements' errors in proportion.", "The states at the Fermi level are averaged over about 0.1 eV.", "A label such as Zn1 counts that element's sites, in the structure's order.", "The formation energy is relative to fcc Ag, fcc Au and hcp Zn.", "Our list of phases has no other structure of this formula, so none was compared."], "values": {"formation_energy_eV_per_atom": -0.084, "energy_above_hull_meV_per_atom": 68, "cohesive_energy_eV_per_atom": 2.3, "band_gap_eV": 0.0, "states_at_fermi_level_per_eV_per_atom": 0.24, "unenhanced_sommerfeld_coefficient_mJ_per_K2_per_mol_of_atoms": 0.55, "density_g_per_cm3": 10.89, "volume_Å3_per_atom": 15.86, "magnetic_order": "none", "formation_energy_with_spin_orbit_eV_per_atom": -0.089, "band_gap_with_spin_orbit_eV": 0.0, "states_at_fermi_level_with_spin_orbit_per_eV_per_atom": 0.24, "dimensions_of_bonding": 3, "is_polar": false, "nearest_neighbours_Å": {"Zn–Zn": 2.56, "Au–Zn": 2.61, "Ag–Zn": 2.71}, "neighbours": {"Ag": "8 Zn at 2.71 to 3.14 Å, 2 Ag at 2.88 Å and 4 Au (2 at 2.94 and 2 at 2.95 Å)", "Au": "5 Zn at 2.61 to 2.71 Å, 2 Au at 2.88 Å and 4 Ag (2 at 2.94 and 2 at 2.95 Å)", "Zn1": "6 Zn (4 at 2.56 and 2 at 2.88 Å) and 4 Ag (2 at 2.71 and 2 at 3.02 Å)", "Zn2": "4 Au (2 at 2.62, 1 at 2.70 and 1 at 2.71 Å), 6 Zn (2 at 2.75, 2 at 2.76 and 2 at 2.88 Å) and 2 Ag at 3.11 and 3.14 Å [anticuboctahedron]", "Zn3": "6 Zn at 2.56 to 2.96 Å, 1 Au at 2.61 Å and 4 Ag (2 at 2.78 and 2 at 3.05 Å)"}, "lowest_mixture_of_other_formulas": [{"formula": "AgAuZn2", "space_group": "Fm-3m", "share_of_atoms": 0.593, "formation_energy_eV_per_atom": -0.158, "structure_is_from": "the Materials Project"}, {"formula": "AuZn3", "space_group": "Pm-3n", "share_of_atoms": 0.296, "formation_energy_eV_per_atom": -0.18, "structure_is_from": "the Materials Project"}, {"formula": "Ag2Zn", "space_group": "P-62m", "share_of_atoms": 0.111, "formation_energy_eV_per_atom": -0.038, "structure_is_from": "Alexandria"}], "energy_above_that_mixture_meV_per_atom": 68}, "structure": {"cell": {"a": 22.697, "b": 4.379, "c": 2.879, "beta": 93.83}, "sites": [["Ag", "4i", 0.1086, 0, 0.6646], ["Au", "4i", 0.3324, 0, 0.7996], ["Zn", "2a", 0, 0, 0], ["Zn", "4i", 0.2312, 0, 0.2417], ["Zn", "4i", 0.4469, 0, 0.7721]], "relaxed_in": "r²SCAN", "before_relaxation": {"source": "a calculated one from the Alexandria database", "space_group": "P-1", "cell": {"a": 2.867, "b": 4.758, "c": 11.101, "alpha": 78.66, "beta": 84.21, "gamma": 88.74}, "sites": [["Ag", "2i", 0.3798, 0.8858, 0.2239], ["Au", "2i", 0.2052, 0.6631, 0.6684], ["Zn", "1a", 0, 0, 0], ["Zn", "2i", 0.2193, 0.2216, 0.5463], ["Zn", "2i", 0.2371, 0.443, 0.1047]]}}, "notes_on_the_results": {"notes": ["The crystal's relaxation began in space group P-1 with 9 atoms in the primitive cell, and ended within 0.03 Å of the higher symmetry of space group C2/m.", "No lower state came from starting with parallel spins."]}, "run_times": {"relaxation_and_ground_state": ["The learned potential PET-MAD, first guess at the structure, which DFT may not use (9 atoms): 13 s on 4 vCPUs (AMD EPYC).", "r²SCAN single point (9 atoms, 70 k-points, spin-polarised): 15 s on 4 vCPUs (AMD EPYC).", "r²SCAN single point, 3 runs (9 atoms, 252 k-points, light settings): from 6 s to 11 s (both of those: spin-polarised) on 16 vCPUs, summing to 27 s.", "r²SCAN relaxation, 2 runs (9 atoms): 51 s (264 k-points, 15 steps) and 61 s (720 k-points, 10 steps) on 16 vCPUs (AMD EPYC).", "r²SCAN single point with band energies (9 atoms, 330 k-points, bands at 809 k-points): 20 s on 16 vCPUs (AMD EPYC).", "r²SCAN single point with density of states (9 atoms, 168 k-points, 1,344-point k-mesh for the density of states): 15 s on 16 vCPUs (AMD EPYC).", "r²SCAN+SOC single point with density of states (9 atoms, 168 k-points, 1,344-point k-mesh for the density of states): 51 s on 16 vCPUs (AMD EPYC).", "Together these used 62 vCPU-minutes."]}}